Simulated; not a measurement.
{"formula": "RbHgRuBr6", "space_group": "P312", "property": "electric field gradients and quadrupole couplings", "method": {"name": "r²SCAN+rVV10", "program": "dft", "known_error": "These runs use the DFT code's usual PAW data, as the ground state did."}, "notes": ["The gradients are for atoms at rest. Vzz is the tensor's principal value of largest size. A coupling is the size of eQVzz/h, for the isotope's tabulated quadrupole moment Q (Stone, IAEA, INDC(NDS)-0833, 2021).", "Spin–orbit coupling is left out, which can move the gradients at and beside Hg. In our tests it moved some heavy elements' by next to nothing, and Bi's in Bi₂Se₃ by over half.", "We haven't compared a gradient at Hg with measurement, so the known error doesn't cover it.", "The gradients are those of the magnetic state, whose order, uneven filling of the orbitals or slight distortion can give a site a gradient or an asymmetry that the structure's symmetry forbids. Where it makes a site's atoms differ, the largest is given. An NQR line leaves out the hyperfine field of that order, which would split it.", "The gradient at Ru depends on how its open d shell is filled, which spin–orbit coupling, left out here, can change. In our tests on four salts of Fe with nearly degenerate d orbitals, the splittings were mostly 1.6 to 3 times too large.", "The remaining notes are on the crystal's structure and ground state.", "Without a U, the gap in r²SCAN+rVV10 of a compound with moments on an open d shell can be several times too narrow.", "The magnetic orders were compared without spin–orbit coupling, which is strong on Ru, and can change which is lowest.", "r²SCAN+rVV10 can choose the wrong magnetic order, or give one to a crystal that really has none."], "caution": "Some of these results are doubtful; see the notes after them.", "values": {"sites": {"Rb": {"Vzz_1e21_V_per_m2": -3.04, "asymmetry": 0.0, "isotope": "87Rb", "quadrupole_coupling_size_MHz": 9.82, "highest_NQR_line_MHz": 4.91}, "Hg": {"Vzz_1e21_V_per_m2": 7.07, "asymmetry": 0.01, "Vzz_axis": "along c", "isotope": "201Hg", "quadrupole_coupling_size_MHz": 66.1, "highest_NQR_line_MHz": 33.1}, "Ru": {"Vzz_1e21_V_per_m2": 17.5, "asymmetry": 0.08, "isotope": "101Ru", "quadrupole_coupling_size_MHz": 194, "highest_NQR_line_MHz": 58.3}, "Br": {"Vzz_1e21_V_per_m2": -28.5, "asymmetry": 0.94, "isotope": "79Br", "quadrupole_coupling_size_MHz": 213, "highest_NQR_line_MHz": 121}}}, "structure": {"cell": {"a": 6.952, "c": 7.371}, "sites": [["Rb", "1a", 0, 0, 0], ["Hg", "1d", "1/3", "2/3", 0.5], ["Ru", "1f", "2/3", "1/3", 0.5], ["Br", "6l", 0.3757, 0.0345, 0.3044]], "relaxed_in": "r²SCAN+rVV10", "starting_structure": "a calculated one from the Alexandria database"}, "ground_state": {"method": "r²SCAN+rVV10", "program": "dft", "energy_above_hull_meV_per_atom": 65, "magnetic_order": "antiferromagnetic"}, "notes_on_the_results": {"notes": ["Where the asymmetry is near 1, Vzz's sign and axis say little."]}, "run_times": {"this_property": ["r²SCAN+rVV10 single point with electric field gradients (18 atoms, 192 k-points, spin-polarised): 76 s on 16 vCPUs (Intel Xeon)."]}}